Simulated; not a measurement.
{"formula": "NbSiO4", "space_group": "I4_1/amd", "property": "effective masses", "method": {"name": "r²SCAN without spin–orbit coupling or phonons, as the bare bands' conductivity masses, averaged over each edge's carriers at 300 K", "program": "The DFT code and BoltzTraP2 26.3.1", "known_error": "We have no test on magnets, whose masses depend strongly on the functional."}, "notes": ["A carrier's mass is the harmonic mean over directions.", "The distance to the next band is the least at one k-point, among the states within 0.1 eV of the edge.", "The moments are held in their order, which a real crystal may have lost at 300 K. Another order, even of nearly the same energy, can halve or double a heavy mass.", "Coordinates of k are in the reciprocal axes of the conventional cell.", "The remaining notes are on the crystal's structure and ground state.", "r²SCAN can choose the wrong magnetic order, or give one to a crystal that really has none."], "caution": "Some of these results are doubtful; see the notes after them.", "structure": {"origin_choice": 2, "cell": {"a": 6.612, "c": 5.861}, "sites": [["Nb", "4a", 0, 0.75, 0.125], ["Si", "4b", 0, 0.25, 0.375], ["O", "16h", 0, 0.0702, 0.1876]], "relaxed_in": "r²SCAN", "starting_structure": "a calculated one from the Alexandria database"}, "values": {"electron_mass_mₑ": 3.0, "electron_masses_by_direction_mₑ": {"in the ab plane": 4.4, "along c": 1.8}, "electron_density_of_states_mass_mₑ": 5.5, "effective_density_of_conduction_states_at_300_K_per_cm3": 3.2e+20, "conduction_bottom_at": "Γ", "distance_to_the_next_conduction_band_of_its_spin_eV": 0.0, "hole_mass_mₑ": 1.7, "hole_masses_by_direction_mₑ": {"in the ab plane": 1.3, "along c": 3.5}, "hole_density_of_states_mass_mₑ": 1.7, "effective_density_of_valence_states_at_300_K_per_cm3": 5.7e+19, "valence_top_at": "zone-boundary point k = (1, 0, 0)", "distance_to_the_next_valence_band_of_its_spin_eV": "over 3"}, "ground_state": {"method": "r²SCAN", "program": "dft", "energy_above_hull_meV_per_atom": 101, "magnetic_order": "antiferromagnetic"}, "notes_on_the_results": {"notes": ["Two bands of one spin meet at the conduction bottom.", "Holes, whose edge lies at the zone-boundary point k = (1, 0, 0): 1.33 mₑ in the ab plane and 3.53 along c, with a harmonic mean of 1.67. Their density-of-states mass, with all bands and valleys, is 1.73 mₑ. At the edge's own wavevector, the next band of its spin lies 4.77 eV lower. Among the states within 0.1 eV of the edge, that vertical distance falls to about 4.31 eV.", "The gap of these bands, 0.91 eV, is well under HSE06's, 2.25, so their edges may be other states than the real ones, or have other shapes.", "The remaining notes are on the crystal's structure and ground state.", "Without a U, the gap in r²SCAN of a compound with moments on an open d shell can be several times too narrow."]}, "run_times": {"this_property": ["r²SCAN single point with band energies, 5 runs (12 atoms, 7×7×7 k-mesh, spin-polarised): from 9 s (bands at 59 k-points) to 19 s (bands at 320 k-points) on 16 vCPUs, summing to 72 s.", "BoltzTraP2, band interpolation and Boltzmann transport (12 atoms, 8 bands, 242 irreducible k-points): 14 s on 4 vCPUs (Intel Xeon).", "Together these used 20 vCPU-minutes."]}}